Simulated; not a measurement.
{"formula": "CaHfS3", "space_group": "Pnma", "property": "point defect", "of": {"defect": "interstitial S"}, "method": {"name": "HSE06 supercell at one k-point, with the atoms held where r²SCAN left them after a search in PBEsol, and corrected for its size", "program": "VASP 6.6.1, with our DFT code for the band gap and the permittivities, and pydefect 0.10.1 for the correction", "known_error": "This sort of defect wasn't checked systematically, but donors' levels deeper than 0.1 eV were 0.3 eV from measured ones on average, and anion vacancies' 0.5 eV."}, "notes": ["Charges from +4 to −2 were calculated, in a supercell of 60 atoms whose images lie 9.6 Å apart. There, at one mean-value k-point, away from Γ, VASP relaxed 23 defect structures with PBEsol, and then, with r²SCAN, the best at each charge that the defect held. A relaxation stops, often at its first step in the second functional, once it is predicted to gain under 4 meV more in the first or 8 meV in the second, and that gain is counted. One that runs out of steps may have up to 50 meV left. The size correction (after Kumagai and Oba) uses a static permittivity of 32 to 34 by axis.", "Only its likeliest places were calculated, so a lower one may have been missed. Only the nearest neighbours are listed, so longer bonds may be left out.", "The remaining notes are on the crystal's structure and ground state.", "The gap in r²SCAN is typically 20 to 30% too narrow, by our tests."], "values": {"host_band_gap_eV": 2.34, "stable_charges": [4, 2, 0, -2], "further_charges_may_be_stable": true, "transition_levels": [{"charges": "+4/+2", "above_valence_band_eV": 0.07, "below_conduction_band_eV": 2.27}, {"charges": "+2/0", "above_valence_band_eV": 0.45, "below_conduction_band_eV": 1.89}, {"charges": "0/-2", "above_valence_band_eV": 2.08, "below_conduction_band_eV": 0.26}]}, "structure": {"cell": {"a": 6.999, "b": 9.562, "c": 6.533}, "sites": [["Ca", "4c", 0.0908, 0.25, 0.4681], ["Hf", "4a", 0, 0, 0], ["S", "4c", 0.4672, 0.25, 0.622], ["S", "8d", 0.1911, 0.5616, 0.6841]], "relaxed_in": "r²SCAN", "starting_structure": "a calculated one from the Materials Project"}, "ground_state": {"method": "r²SCAN", "program": "our DFT code", "energy_above_hull_meV_per_atom": 30, "magnetic_order": "none"}, "notes_on_the_results": {"notes": ["VASP then ran HSE06 on eight of the defect's structures and on the perfect cell, with the atoms held. Those are the states that were stable in r²SCAN or might become so, and the hybrid hasn't tested any other charge. The valence-band top is the perfect cell's highest level, moved by r²SCAN's step from its k-point to the true top, and the gap of 2.3 eV is HSE06's by our DFT code. These values leave out spin–orbit coupling, which narrows the ground state's gap by 0.06 eV.", "As the Fermi level rises through the gap, the defect's charge goes from +4 to +2, then 0, then −2. (+4/+2) lies 0.07 eV above the valence-band top and 2.27 eV below the conduction-band bottom. It takes more than one electron at once (negative U), and there the charge +3 lies 0.18 eV higher. (+2/0) lies 0.45 eV above the valence-band top and 1.89 eV below the conduction-band bottom. It takes more than one electron at once (negative U), and there the charge +1 lies 0.27 eV higher. (0/−2) lies 2.08 eV above the valence-band top and 0.26 eV below the conduction-band bottom. It takes more than one electron at once (negative U), and there the charge −1 lies 0.59 eV higher.", "Counting from the valence-band top, the study from r²SCAN's energies, in the same gap, has (+4/+2) at 0.05 eV; (+2/0) at 0.39 eV; (0/−2) at 2.05 eV.", "At a charge of −2, it has 2 Hf at 2.52 to 2.56 Å, 2 Ca at 2.70 to 2.75 Å and 4 S at 2.73 to 3.01 Å, and 2 S atoms have moved 0.7 to 0.8 Å away from it. At a charge of 0, it has 1 S at 2.07 Å, and one S atom has moved 1.0 Å away from it. At a charge of +2, it has 2 S at 2.13 Å. At a charge of +4, it has 3 S at 2.10 Å.", "That near the valence-band top, and at so high a charge, (+4/+2) may not lie in the gap at all, given the error of the correction for the cell's size. That near the conduction-band bottom, and at so high a charge, (0/−2) may not lie in the gap at all, given the error of the correction for the cell's size. The search stops at a charge of +4, though the defect has more electrons to lose. So a level may be missing where the Fermi level is low."]}, "run_times": {"this_property": ["Our DFT code, r²SCAN single point (20 atoms, 24 k-points): 15 s on 4 vCPUs (AMD EPYC).", "Our DFT code, HSE06 single point with band energies (20 atoms, 24 k-points, bands at 4 k-points): 3.3 min on 16 vCPUs (AMD EPYC).", "Our DFT code, r²SCAN single point with band energies (20 atoms, 54 k-points, bands at 4 k-points): 21 s on 4 vCPUs (AMD EPYC).", "Our DFT code, r²SCAN DFPT Γ-point phonons, permittivity and Born charges with their ground state (20 atoms, 36 k-points, further k-points of its own for the field's response): 2.5 min on 16 vCPUs (AMD EPYC).", "pydefect, finite-size charge corrections, 40 runs: 2 to 6 s each on 4 vCPUs (AMD EPYC), summing to 1.9 min.", "Its runs, timed or not, include those on the perfect crystal, and the semilocal search for the defect's structures."]}}